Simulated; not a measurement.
{"formula": "La2MnPd3Ge4", "space_group": "P-4m2", "property": "altermagnetism and spin splitting", "method": {"name": "r²SCAN", "program": "dft", "known_error": "Its classing of a given order agreed with a second analysis for all 137 antiferromagnets in our tests, so it is as sure as the calculated order and structure."}, "notes": ["The remaining notes are on the crystal's structure and ground state.", "r²SCAN can give a metal moments that are too large, or that the real one lacks, and can choose the wrong order."], "structure": {"cell": {"a": 4.332, "c": 10.462}, "sites": [["La", "2g", 0, 0.5, 0.2547], ["Mn", "1a", 0, 0, 0], ["Pd", "1b", 0.5, 0.5, 0], ["Pd", "2g", 0, 0.5, 0.6241], ["Ge", "1c", 0.5, 0.5, 0.5], ["Ge", "1d", 0, 0, 0.5], ["Ge", "2g", 0, 0.5, 0.865]], "relaxed_in": "r²SCAN", "starting_structure": "a calculated one from the Alexandria database"}, "values": {"is_altermagnet": false, "largest_spin_moment_within_a_sphere_μB": 3.88}, "ground_state": {"method": "r²SCAN", "program": "dft", "energy_above_hull_meV_per_atom": 19, "magnetic_order": "antiferromagnetic"}, "notes_on_the_results": {"notes": ["In the calculated order, spins are parallel out to 9.69 Å, and opposed in all of the Mn–Mn pairs at 10.46 Å and in all at 11.32 Å. The real crystal's pattern can be another.", "It isn't an altermagnet, since a translation takes one spin's atoms to the other's, which makes the two spins' bands the same at every k-point. None of the orders that were searched is one."]}}